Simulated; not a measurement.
{"formula": "CaZn2", "space_group": "Imma", "property": "the elastic constants, and the bulk, shear and Young's moduli", "method": {"name": "small strains, starting from the crystal as relaxed in BEEF-vdW", "program": "VASP 6.6.1", "run_in": "BEEF-vdW", "as_run": ["VASP strained the relaxed crystal, in BEEF-vdW."], "in_general": "The cell is strained slightly along each independent direction, its atoms are relaxed, and the elastic constants are read from the stresses, in the ground state's own method and magnetic order. The moduli are Hill's means for a dense polycrystal at 0 K. They say how a perfect crystal gives at first, and nothing of when it yields or breaks. Our DFT code, VASP or ABINIT gives the forces and stresses, and our own scripts fit the constants to them. Outside our DFT code they also relax the atoms, and they correct VASP's stress for its cutoff."}, "notes": ["VASP strained the relaxed crystal, in BEEF-vdW."], "structure": {"cell": {"a": 4.617, "b": 7.429, "c": 7.687}, "sites": [["Ca", "4e", 0, 0.25, 0.0474], ["Zn", "8h", 0, 0.0579, 0.6643]], "relaxed_in": "BEEF-vdW", "starting_structure": "a calculated one from the Materials Project"}, "values": {"bulk_modulus_in_GPa": 39, "shear_modulus_in_GPa": 21, "Young's_modulus_in_GPa": 54}, "notes_on_the_results": {"notes": ["Elastic constants in GPa (atoms relaxed under strains of about 2%, x along a and y in the plane of a and b): C₁₁ = 88.0, C₁₂ = 13.3, C₁₃ = 31.3, C₂₂ = 67.1, C₂₃ = 23.6, C₃₃ = 60.4, C₄₄ = 20.8, C₅₅ = 25.3, C₆₆ = 15.3.", "A polycrystal, by Hill's mean: bulk modulus 38.8 GPa, shear modulus 21.3 GPa, Young's modulus 54.0 GPa, Poisson's ratio 0.27."]}, "run_times": {"this_calculation": ["The learned potential PET-OMat, finite-difference Hessian to precondition DFT's relaxation, 6 runs (6 atoms): 8 to 9 s each on 4 vCPUs (Intel Xeon), summing to 50 s.", "VASP, BEEF-vdW relaxation in a fixed cell for the elastic constants, 6 runs (6 atoms, 15×15×15 k-mesh, 3 steps): 20 to 38 min each on 16 vCPUs, summing to 2.7 h.", "Together these used 43 vCPU-hours."]}}